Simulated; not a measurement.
{"formula": "Fe2Ni6Ga", "space_group": "C2/m", "property": "Bader charges", "method": {"name": "r²SCAN, with Bader's analysis of the density", "program": "our DFT code", "known_error": "In our tests on over 100 crystals, our DFT code's and VASP's mean charges of an element differed by 0.01 e in the median, and by about 0.3 e at most, in perchlorates, where our DFT code's match a calculation with all the electrons."}, "notes": ["Sites are numbered by element in the order of the structure's list, and are given only where an element's atoms differ by 0.05 e or more.", "A Bader charge is not an oxidation state: in a salt it's usually smaller, and in an alloy it also counts how the atoms share the space.", "Our own script averages the atoms' charges, and gives any maximum of the density on a bond between two like atoms of a non-metal or metalloid to those atoms.", "Electrons between the atoms, as in an electride, count as an atom's unless the density has a maximum there.", "The remaining notes are on the crystal's structure and ground state.", "r²SCAN puts the magnetic metals Cr, Fe and Co too low in energy beside many of their compounds, so one that has been made can seem unstable, most of all where that element is among its competing phases.", "r²SCAN can give a metal moments that are too large, or that the real one lacks, and can choose the wrong order."], "structure": {"cell": {"a": 7.771, "b": 3.593, "c": 7.463, "beta": 106.08}, "sites": [["Fe", "4i", 0.3197, 0, 0.7645], ["Ni", "4i", 0.0048, 0, 0.3344], ["Ni", "4i", 0.3359, 0, 0.447], ["Ni", "4i", 0.3387, 0, 0.1115], ["Ga", "2a", 0, 0, 0]], "relaxed_in": "r²SCAN", "starting_structure": "a calculated one from the Alexandria database"}, "values": {"mean_charges_e": {"Fe": 0.45, "Ni": -0.19, "Ga": 0.26}, "charges_of_unlike_sites_e": {"Ni1": -0.18, "Ni2": -0.14, "Ni3": -0.27}, "mean_basin_volumes_Å3": {"Fe": 10.4, "Ni": 11.3, "Ga": 11.7}}, "ground_state": {"method": "r²SCAN", "program": "our DFT code", "energy_above_hull_meV_per_atom": 45, "magnetic_order": "ferromagnetic"}, "run_times": {"this_property": ["Our DFT code, r²SCAN single point with Bader charges (9 atoms, 960 k-points, spin-polarised): 54 s on 16 vCPUs (AMD EPYC)."]}}